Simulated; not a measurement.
{"formula": "Ag3SbSe2S2", "space_group": "C2", "property": "point defect", "of": {"defect": "Si on Sb's site"}, "method": {"name": "HSE06 supercell at one k-point, with the atoms held where r²SCAN+rVV10 left them after a search in PBEsol, and corrected for its size", "program": "VASP 6.6.1, with our DFT code for the band gap and the permittivities, our DFT code for the step to the valence-band top, and pydefect 0.10.1 for the correction", "known_error": "Only two deep acceptors' levels were checked, which were 0.06 and 0.13 eV deeper than measured. Any check of this hybrid's levels against measurement, here or in the notes, used r²SCAN's step from the supercell's highest filled level to the valence-band top. None was repeated with the hybrid's own step, which is used here. That step is calculated in our DFT code, and is taken to be the same in VASP."}, "notes": ["Charges from +3 to −1 were calculated, in a supercell of 48 atoms whose images lie 10.7 Å apart. There, at one mean-value k-point, away from Γ, VASP relaxed 16 defect structures with PBEsol, and then, with r²SCAN+rVV10, the best at each charge that the defect held. A relaxation stops, often at its first step in the second functional, once it is predicted to gain under 4 meV more in the first or 8 meV in the second, and that gain is counted. One that runs out of steps may have up to 50 meV left. The size correction (after Kumagai and Oba) uses a static permittivity of 10.7 to 14.6 by axis.", "Only the nearest neighbours are listed, so longer bonds may be left out.", "The remaining notes are on the crystal's structure and ground state.", "r²SCAN+rVV10 puts Cu's and Ag's filled d levels too high, so such a compound's gap is typically 0.6 to 1.1 eV too narrow, and can close."], "caution": "Some of these results are doubtful; see the notes after them.", "structure": {"cell": {"a": 12.639, "b": 5.698, "c": 6.149, "beta": 118.61}, "sites": [["Ag", "2a", 0, 0, 0], ["Ag", "4c", 0.2191, 0.3434, 0.2694], ["Sb", "2b", 0, 0.4438, 0.5], ["Se", "4c", 0.1435, 0.169, 0.8354], ["S", "4c", 0.1099, 0.6717, 0.3511]], "relaxed_in": "r²SCAN+rVV10", "starting_structure": "a calculated one from the Open Quantum Materials Database"}, "values": {"host_band_gap_eV": 1.08, "stable_charges": [0, -1], "transition_levels": [{"charges": "0/-1", "above_valence_band_eV": 0.23, "below_conduction_band_eV": 0.85}]}, "ground_state": {"method": "r²SCAN+rVV10", "program": "our DFT code", "energy_above_hull_meV_per_atom": 42, "magnetic_order": "none"}, "notes_on_the_results": {"notes": ["VASP then ran HSE06 on three of the defect's structures and on the perfect cell, with the atoms held. Those are the states that were stable in r²SCAN or might become so, and the hybrid hasn't tested any other charge. The valence-band top is the perfect cell's highest level, moved by HSE06's own step from its k-point to the true top, and the gap of 1.1 eV is HSE06's by our DFT code. These values leave out spin–orbit coupling, which hardly changes the ground state's gap. The step from the perfect cell's highest filled level to the valence-band top is 0.35 eV, by two HSE06 runs in our DFT code on r²SCAN+rVV10's structures: the perfect supercell at its one k-point, and the crystal's own cell on a k-mesh. Having only one k-point shifts that level, usually downwards through the exact exchange, and counting the step from it cancels that error.", "As the Fermi level rises through the gap, the defect's charge goes from 0 to −1. (0/−1) lies 0.23 eV above the valence-band top and 0.85 eV below the conduction-band bottom. No positive state was found to be stable in the gap (though the crossing (+1/0) lies only 0.13 eV inside the valence band).", "Counting from the valence-band top, the study from r²SCAN+rVV10's energies, in the same gap, has (0/−1) at 0.43 eV. Not all of that study's levels are settled.", "At a charge of −1, it has 2 S at 2.13 Å and 2 Se at 2.31 Å, where Sb had 2 S at 2.38 Å and 2 Se at 2.53 Å. At a charge of 0, with one unpaired electron and 39% of the atoms' spin on three Se, it has 2 S at 2.12 Å and 2 Se at 2.30 Å, where Sb had 2 S at 2.38 Å and 2 Se at 2.53 Å.", "The remaining notes are on the crystal's structure and ground state.", "The crystal's relaxation moved far from the starting structure."]}, "run_times": {"this_property": ["Our DFT code, r²SCAN single point, 2 runs (8 atoms): 22 s (200 k-points) and 46 s (48 k-points) on 4 vCPUs.", "Our DFT code, r²SCAN single point with band energies (8 atoms, 120 k-points, bands at 172 k-points): 19 s on 16 vCPUs (AMD EPYC).", "Our DFT code, r²SCAN single point with band energies (8 atoms, 120 k-points, bands at 5 k-points): 25 s on 4 vCPUs (AMD EPYC).", "Our DFT code, HSE06 single point with band energies (8 atoms, 75 k-points, bands at 2 k-points): 96 s on 16 vCPUs (AMD EPYC).", "Our DFT code, r²SCAN single point with band energies (8 atoms, 5×5×5 k-mesh, bands at 4 k-points): 16 s on 4 vCPUs (AMD EPYC).", "Our DFT code, r²SCAN DFPT Γ-point phonons, permittivity and Born charges with their ground state (8 atoms, 200 k-points, further k-points of its own for the field's response): 2.3 min on 16 vCPUs (AMD EPYC).", "pydefect, finite-size charge corrections, 20 runs: 2 to 4 s each on 4 vCPUs (AMD EPYC), summing to 55 s.", "Our DFT code, HSE06 single point of the perfect supercell for the step to the valence-band top (48 atoms, 1 k-point): 13 s on 16 vCPUs (Intel Xeon).", "Our DFT code, HSE06 single point with band edges for the step to the valence-band top (8 atoms, 125 k-points): 15 s on 16 vCPUs (Intel Xeon).", "Its runs, timed or not, include those on the perfect crystal, and the semilocal search for the defect's structures."]}}